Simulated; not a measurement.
{"formula": "BeGeP2", "space_group": "I-42d", "property": "point defect", "of": {"defect": "O on P's site"}, "method": {"name": "r²SCAN supercell at one k-point, searched from several starting structures in PBEsol, corrected for its size, and set against HSE06's band edges", "program": "VASP 6.6.1, with our DFT code for the band edges and the permittivity, and pydefect 0.10.1 for the correction", "known_error": "Twenty donors' levels were 0.15 eV from measured ones on average, but the seven deeper than 0.1 eV were 0.4 off and the worst 1.4; formation energies were 0.5 eV off for Schottky and Frenkel pairs, nearly all in halides, and a like calculation of neutral oxygen vacancies was 0.8 eV off."}, "notes": ["Charges from +1 to −1 were calculated, in a supercell of 48 atoms whose images lie 9.7 Å apart. There, at one mean-value k-point, away from Γ, VASP relaxed nine defect structures with PBEsol, and then, with r²SCAN, the best at each charge that the defect held. A relaxation stops, often at its first step in the second functional, once it is predicted to gain under 4 meV more in the first or 8 meV in the second, and that gain is counted. One that runs out of steps may have up to 50 meV left. The size correction (after Kumagai and Oba) uses a static permittivity of 10.6 to 10.9 by axis.", "O₂ is taken as no richer than at 1000 K and 1 bar, and all else is at 0 K.", "Only the nearest neighbours are listed, so longer bonds may be left out.", "The remaining notes are on the crystal's structure and ground state.", "The gap in r²SCAN is typically 20 to 30% too narrow, by our tests."], "structure": {"cell": {"a": 5.185, "c": 10.399}, "sites": [["Be", "4a", 0, 0, 0], ["Ge", "4b", 0, 0, 0.5], ["P", "8d", 0.2245, 0.25, 0.125]], "relaxed_in": "r²SCAN", "starting_structure": "a calculated one from the Materials Project"}, "values": {"host_band_gap_eV": 1.62, "stable_charges": [1, 0, -1], "transition_levels": [{"charges": "+1/0", "above_valence_band_eV": 0.33, "below_conduction_band_eV": 1.29}, {"charges": "0/-1", "above_valence_band_eV": 1.05, "below_conduction_band_eV": 0.57}], "formation_energy_with_fermi_level_at_valence_band_top_eV": {"+1": 3.21, "0": 3.53, "-1": 4.58}, "formation_energy_with_fermi_level_in_mid_gap_eV": 3.53, "growth_for_these_energies": {"favours_the_defect": "most", "chemical_potentials_from_elements_at_0_K_eV": {"O": -4.64, "P": 0.0}, "in_equilibrium_with": ["solid BeO from the Materials Project", "solid GeP from the Materials Project"]}, "unpaired_electrons": {"+1": 0, "0": 1, "-1": 0}, "capture_of_a_carrier": {"charge_before": -1, "captures": "hole", "zero_phonon_line_eV": 1.05, "relaxation_energy_eV": 0.35, "mean_phonon_energy_meV": 36, "huang_rhys_factor": 9.8, "classical_barrier_to_nonradiative_capture_eV": 0.35, "emission_peak_if_radiative_eV": 0.7, "emission_width_at_300_K_eV": 0.34}}, "ground_state": {"method": "r²SCAN", "program": "our DFT code", "energy_above_hull_meV_per_atom": 0, "magnetic_order": "none"}, "notes_on_the_results": {"notes": ["Aligned by the mean electrostatic potential, HSE06's valence-band top lies 0.29 eV below r²SCAN's, and its conduction-band bottom 0.17 eV above r²SCAN's, whose gap is 1.16 eV with the supercell's settings. Unless it is said below, a deep level stays put while those edges move, so its depth changes by that edge's shift.", "At a charge of +1, it has 2 Be at 1.79 Å and 2 Ge at 2.23 Å, where P had 2 Be at 2.17 Å and 2 Ge at 2.33 Å. At a charge of 0, with one unpaired electron and 52% of the atoms' spin on one Ge, it has 2 Be at 1.69 Å and 1 Ge at 1.95 Å, where P had 2 Be at 2.17 Å and 2 Ge at 2.33 Å (of which 1 Ge is now 2.90 Å away), and lies 0.5 Å off the site. At a charge of −1, it has 2 Be at 1.68 Å and 1 Ge at 1.93 Å, where P had 2 Be at 2.17 Å and 2 Ge at 2.33 Å (of which 1 Ge is now 2.87 Å away), and lies 0.7 Å off the site.", "At a charge of −1 the defect can capture a hole from the valence-band top, which frees 1.05 eV. The atoms then move, by 2.5 amu^½ Å in mass-weighted distance, and give 0.35 eV to phonons, so the emission peaks at 0.70 eV. Of that relaxation, 0.02 eV is the correction for the cell's size, mostly for the ions' polarisation beyond it. The motion and its forces are only those within the cell. By the forces that set off that motion, the phonons' mean energy is 36 meV, and so the Huang–Rhys factor is 9.8. That makes the band 0.26 eV wide at half its height in the cold, and 0.34 eV at 300 K. The two states' parabolas cross 0.35 eV up, which is the classical barrier to capture without light. Any error in HSE06's gap passes into these energies. Stiff modes rule the phonons' mean energy, so the Huang–Rhys factor is a lower bound. In our tests in GaN, this method's emission peaks were 0.15 to 0.9 eV too low."]}, "run_times": {"this_property": ["Our DFT code, r²SCAN single point (8 atoms, 75 k-points): 6 s on 4 vCPUs (AMD EPYC).", "Our DFT code, HSE06 single point with band energies (8 atoms, 147 k-points, bands at 1 k-point): 7.2 min on 16 vCPUs (AMD EPYC).", "Our DFT code, r²SCAN single point with band energies (8 atoms, 147 k-points, bands at 4 k-points): 7 s on 4 vCPUs (AMD EPYC).", "Our DFT code, r²SCAN DFPT Γ-point phonons, permittivity and Born charges with their ground state (8 atoms, 147 k-points, further k-points of its own for the field's response): 70 s on 4 vCPUs (Intel Xeon Platinum 8488C).", "pydefect, finite-size charge corrections, 9 runs: 2 to 3 s each on 4 vCPUs (AMD EPYC), summing to 21 s.", "Its runs, timed or not, include those on the perfect crystal, and any on an element, but not those behind its hull of competing phases."]}}